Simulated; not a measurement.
{"formula": "Ba6Au3F", "space_group": "Cmc2_1", "property": "plasma frequency and Fermi velocity", "method": {"name": "r²SCAN", "program": "The DFT code and BoltzTraP2 26.3.1", "known_error": "In our tests on 28 metals, its plasma frequencies missed the measured ones by 13% in the median and were mostly too high, most of all in the magnets Fe and FeSn, at 1.7 and 2.6 times the measured."}, "notes": ["BoltzTraP2 interpolated the bands from 869 irreducible k-points. The sums over the Fermi surface are at 300 K, without spin–orbit coupling. The plasma frequency is Drude's, unscreened. All electrons are taken to have one mean free path λ, which isn't calculated. Correlations that make electrons heavier are left out."], "structure": {"cell": {"a": 12.788, "b": 16.067, "c": 7.732}, "sites": [["Ba", "4a", 0, 0.0452, 0], ["Ba", "4a", 0, 0.2206, 0.4473], ["Ba", "8b", 0.1609, 0.2728, 0.9417], ["Ba", "8b", 0.1671, 0.4739, 0.4457], ["Au", "4a", 0, 0.3933, 0.7256], ["Au", "8b", 0.1691, 0.1062, 0.664], ["F", "4a", 0, 0.2029, 0.0991]], "relaxed_in": "r²SCAN", "starting_structure": "a calculated one from the Alexandria database"}, "values": {"plasma_frequency_eV": 1.43, "rms_fermi_velocity_1e5_m_per_s": 1.79, "resistivity_times_mean_free_path_1e-16_ohm_m2": 46.3, "lowest_plasma_frequency_eV": 1.32, "highest_plasma_frequency_eV": 1.6, "resistivity_times_mean_free_path_along_best_axis_1e-16_ohm_m2": 37.7, "resistivity_times_mean_free_path_along_worst_axis_1e-16_ohm_m2": 53.6}, "ground_state": {"method": "r²SCAN", "program": "dft", "energy_above_hull_meV_per_atom": 33, "magnetic_order": "none"}, "notes_on_the_results": {"notes": ["The plasma frequency is 1.60 eV along b, 1.35 along a and 1.32 along c, with a root mean square of 1.43. On their own k-mesh, these sums have 0.97 states per eV and atom at the Fermi level.", "The resistivity times λ is 37.7 × 10⁻¹⁶ Ω m² along b, 51.0 along a and 53.6 along c, with a harmonic mean of 46.3."]}, "run_times": {"this_property": ["r²SCAN single point with band energies, 9 runs (20 atoms, 54 k-points): from 39 s (bands at 24 k-points) to 7.7 min (bands at 869 k-points) on 16 vCPUs (Intel Xeon), summing to 32 min.", "BoltzTraP2, band interpolation and Boltzmann transport, 5 runs (20 atoms, 10 bands): from 2 s (129 irreducible k-points) to 7 s (869 irreducible k-points) on 4 vCPUs (AMD EPYC), summing to 19 s.", "Together these used 8.6 vCPU-hours."]}}